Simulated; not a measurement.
{"material": "amorphous Zr₀.₈Y₀.₂O₁.₉ on Ge", "family": "amorphous insulators on silicon, germanium and other cubic channels", "design": {"channel": "Ge", "host": "Zr", "guest": "Y", "share": 0.2, "nitrogen": 0}, "what": "one cell of amorphous Zr₀.₈Y₀.₂O₁.₉", "formula": "Y6Zr24O57", "method": "Quenched from the melt with the learned potential PET-MAD, which also gave the vibrations, and relaxed with its cell in r²SCAN (our DFT code). The gap with vibrations is from one snapshot, so its difference from the gap at rest is noisy. A gap is at Γ. It passes over one filled level for every 20 anions, and up to as many empty ones that are spread over fewer than ten atoms. The optical permittivity is from r²SCAN in VASP.", "check_against_measurements": {"summary": "This method failed its check, against internal photoemission from one group on 12 channels and photoemission from seven groups on silicon. Between channels, a change in the insulator's conduction edge over the channel's valence edge was 0.68 eV off (root mean square), where 0.5 was allowed and predicting no change gives 0.70. A change of insulator was 0.69 eV off for electrons, against 0.64, and 0.87 for holes, against 0.92. Without silica, both were about twice as far off as predicting no change. Against internal photoemission, the conduction edges of insulators other than silica lay 0.5 eV too low on silicon, on average, and 0.5 eV too high on germanium. Barriers for holes were 0.7 eV too high on average, and Al₂O₃'s and HfO₂'s on silicon 0.9 to 2.3 eV too high. Nine of the alloy channels weren't compared, SiGe among them. The channel's gap, which the barrier for electrons subtracts, is unchecked, as are the density, the permittivity and the bonds.", "properties": {}}, "caveats": ["By our own rule, a cell is partly crystallised if its cations' strongest Bragg peak is over half a perfect crystal's. Glassy ones have 0.15 to 0.4 of it, and some lie between.", "The hybrid's gaps of these glasses can miss those of real films by about 2 eV either way. Silica's is 9.9 eV against a measured 8.9 (Afanas'ev and Stesmans, 2000)."], "quench_ps": 14.4, "partly_crystallised": true, "density_g_cm3": 5.304, "optical_permittivity_zz": 4.471, "gap_ev": {"r2scan": 4.169, "hse06": 5.231, "dielectric_dependent_pbe0": 5.748, "dielectric_dependent_pbe0_with_vibrations": 5.899}, "cations": {"Y": {"anions_around": 7.0, "median_bond_angstrom": 2.353}, "Zr": {"anions_around": 6.417, "median_bond_angstrom": 2.12}}, "largest_force_left_ev_angstrom": 0.025, "structure_from_learned_potential": {"lattice_angstrom": [[10.448, 0.0, 0.0], [0.0, 10.448, 0.0], [0.0, 0.0, 10.448]], "sites_fractional": [["O", 0.0027, 0.4718, 0.5029], ["O", 0.6308, 0.0705, 0.8984], ["O", 0.1364, 0.0597, 0.549], ["Zr", 0.7836, 0.9748, 0.8178], ["O", 0.071, 0.7837, 0.3433], ["Zr", 0.8011, 0.722, 0.081], ["O", 0.3158, 0.8885, 0.8176], ["O", 0.5136, 0.6693, 0.524], ["O", 0.7148, 0.852, 0.4241], ["Zr", 0.8461, 0.4349, 0.8627], ["O", 0.3193, 0.5699, 0.6377], ["O", 0.1929, 0.3063, 0.3511], ["O", 0.4065, 0.7471, 0.3019], ["Zr", 0.9896, 0.6065, 0.364], ["O", 0.8855, 0.3112, 0.7183], ["Zr", 0.3272, 0.7144, 0.4869], ["O", 0.933, 0.9973, 0.3873], ["O", 0.1359, 0.9963, 0.0342], ["Zr", 0.5569, 0.2533, 0.4111], ["Zr", 0.5619, 0.5017, 0.9517], ["O", 0.7638, 0.5282, 0.0214], ["O", 0.6825, 0.8427, 0.6896], ["O", 0.9874, 0.6711, 0.1183], ["O", 0.1984, 0.7147, 0.0413], ["O", 0.9627, 0.2193, 0.5052], ["Zr", 0.3856, 0.6872, 0.1135], ["O", 0.468, 0.3853, 0.7649], ["Y", 0.8316, 0.3797, 0.1885], ["O", 0.0167, 0.458, 0.2359], ["O", 0.4861, 0.1291, 0.5858], ["O", 0.7519, 0.3156, 0.3719], ["Zr", 0.0902, 0.8493, 0.1592], ["O", 0.6407, 0.3277, 0.5936], ["Zr", 0.118, 0.5178, 0.0739], ["O", 0.9251, 0.7208, 0.5401], ["O", 0.9803, 0.184, 0.2002], ["O", 0.3905, 0.181, 0.3379], ["O", 0.5525, 0.321, 0.2196], ["Zr", 0.2176, 0.4196, 0.5054], ["O", 0.1977, 0.8098, 0.6016], ["O", 0.4451, 0.3552, 0.0098], ["Zr", 0.0258, 0.8827, 0.5223], ["Zr", 0.315, 0.0135, 0.9587], ["Zr", 0.6114, 0.957, 0.5442], ["O", 0.1897, 0.9943, 0.2832], ["O", 0.1685, 0.5034, 0.889], ["O", 0.678, 0.8335, 0.1853], ["Y", 0.627, 0.6795, 0.3419], ["Zr", 0.037, 0.1693, 0.0162], ["O", 0.6616, 0.5512, 0.7799], ["Zr", 0.0804, 0.1441, 0.361], ["Zr", 0.7887, 0.6789, 0.6771], ["Y", 0.3116, 0.0174, 0.6483], ["O", 0.2014, 0.2807, 0.0552], ["O", 0.7282, 0.5516, 0.5395], ["Zr", 0.5747, 0.2052, 0.7451], ["O", 0.9092, 0.115, 0.8802], ["Y", 0.2788, 0.3268, 0.8458], ["Zr", 0.0174, 0.1597, 0.6919], ["O", 0.4181, 0.1219, 0.101], ["Zr", 0.5908, 0.1976, 0.0489], ["Y", 0.4033, 0.9807, 0.2797], ["Zr", 0.8392, 0.3687, 0.5332], ["Zr", 0.3478, 0.3103, 0.1906], ["O", 0.2005, 0.5894, 0.4092], ["O", 0.9081, 0.901, 0.1364], ["O", 0.5621, 0.6074, 0.1247], ["Zr", 0.7785, 0.9838, 0.2683], ["O", 0.7128, 0.0849, 0.6621], ["Zr", 0.5301, 0.498, 0.6186], ["O", 0.2923, 0.5081, 0.1632], ["O", 0.7375, 0.1402, 0.149], ["O", 0.1549, 0.142, 0.8366], ["O", 0.9628, 0.3645, 0.9998], ["Y", 0.2467, 0.6833, 0.808], ["O", 0.6154, 0.0642, 0.3682], ["O", 0.9192, 0.5883, 0.7832], ["O", 0.4275, 0.4036, 0.4716], ["O", 0.4009, 0.1403, 0.8241], ["O", 0.3834, 0.8818, 0.0867], ["O", 0.8073, 0.5956, 0.2787], ["O", 0.4203, 0.6304, 0.9167], ["O", 0.1752, 0.3071, 0.655], ["O", 0.7979, 0.8003, 0.9063], ["O", 0.9436, 0.9653, 0.683], ["O", 0.6744, 0.3215, 0.9112], ["O", 0.4203, 0.9077, 0.5003]]}, "structure_after_r2scan": {"lattice_angstrom": [[10.389, -0.076, -0.026], [-0.076, 10.462, -0.036], [-0.026, -0.036, 10.47]], "sites_fractional": [["O", 0.005, 0.4708, 0.5052], ["O", 0.6282, 0.0695, 0.8985], ["O", 0.137, 0.0597, 0.5499], ["Zr", 0.7801, 0.9737, 0.8188], ["O", 0.0696, 0.7823, 0.3412], ["Zr", 0.7958, 0.7211, 0.0797], ["O", 0.3121, 0.8867, 0.8188], ["O", 0.5162, 0.6682, 0.5218], ["O", 0.7189, 0.8557, 0.4238], ["Zr", 0.848, 0.4346, 0.8644], ["O", 0.3201, 0.57, 0.6361], ["O", 0.1939, 0.3088, 0.3515], ["O", 0.4081, 0.7477, 0.3007], ["Zr", 0.9906, 0.6056, 0.3689], ["O", 0.8864, 0.3105, 0.7201], ["Zr", 0.33, 0.7152, 0.4857], ["O", 0.9353, 0.9964, 0.3867], ["O", 0.1338, 0.9964, 0.0358], ["Zr", 0.5568, 0.2529, 0.4107], ["Zr", 0.5623, 0.5022, 0.9491], ["O", 0.7627, 0.5242, 0.0211], ["O", 0.6833, 0.8428, 0.6869], ["O", 0.9828, 0.6704, 0.1075], ["O", 0.1986, 0.7119, 0.0429], ["O", 0.9625, 0.2181, 0.5061], ["Zr", 0.3881, 0.6889, 0.1116], ["O", 0.4675, 0.3849, 0.7634], ["Y", 0.8308, 0.3809, 0.1899], ["O", 0.0174, 0.4611, 0.2364], ["O", 0.4864, 0.1278, 0.585], ["O", 0.7528, 0.3166, 0.3726], ["Zr", 0.0882, 0.8473, 0.1577], ["O", 0.6412, 0.3263, 0.5938], ["Zr", 0.1175, 0.5184, 0.0744], ["O", 0.9271, 0.7191, 0.5423], ["O", 0.98, 0.1829, 0.2025], ["O", 0.3895, 0.1808, 0.3368], ["O", 0.5525, 0.3221, 0.2199], ["Zr", 0.2182, 0.4207, 0.508], ["O", 0.1986, 0.8105, 0.5987], ["O", 0.4456, 0.3563, 0.0105], ["Zr", 0.0256, 0.8833, 0.5215], ["Zr", 0.3125, 0.0131, 0.9581], ["Zr", 0.6137, 0.9587, 0.5434], ["O", 0.1894, 0.9945, 0.2837], ["O", 0.168, 0.5007, 0.8897], ["O", 0.6761, 0.8368, 0.1859], ["Y", 0.6295, 0.6826, 0.3415], ["Zr", 0.035, 0.1683, 0.0179], ["O", 0.6622, 0.5522, 0.7795], ["Zr", 0.0828, 0.144, 0.3616], ["Zr", 0.7913, 0.6797, 0.681], ["Y", 0.3122, 0.0138, 0.6482], ["O", 0.2002, 0.2829, 0.0572], ["O", 0.731, 0.5499, 0.5429], ["Zr", 0.5743, 0.2057, 0.745], ["O", 0.9073, 0.1135, 0.881], ["Y", 0.2786, 0.3264, 0.8472], ["Zr", 0.0162, 0.1586, 0.6921], ["O", 0.4166, 0.1224, 0.1004], ["Zr", 0.5888, 0.1987, 0.0472], ["Y", 0.4031, 0.9812, 0.2788], ["Zr", 0.8399, 0.3666, 0.5359], ["Zr", 0.3476, 0.3133, 0.1912], ["O", 0.2009, 0.589, 0.4095], ["O", 0.9062, 0.9, 0.1355], ["O", 0.568, 0.6141, 0.1207], ["Zr", 0.7791, 0.9862, 0.2667], ["O", 0.7144, 0.0861, 0.6644], ["Zr", 0.5324, 0.4973, 0.6171], ["O", 0.2947, 0.5103, 0.1628], ["O", 0.7352, 0.1426, 0.1485], ["O", 0.1526, 0.1437, 0.8398], ["O", 0.9617, 0.3632, 0.002], ["Y", 0.2444, 0.68, 0.8075], ["O", 0.616, 0.0651, 0.3691], ["O", 0.9218, 0.5887, 0.7857], ["O", 0.4292, 0.4036, 0.47], ["O", 0.4001, 0.1391, 0.8237], ["O", 0.3805, 0.8827, 0.0864], ["O", 0.8085, 0.5971, 0.2789], ["O", 0.4195, 0.6291, 0.9159], ["O", 0.1755, 0.3068, 0.6558], ["O", 0.7921, 0.7973, 0.9046], ["O", 0.9437, 0.9637, 0.6834], ["O", 0.673, 0.3209, 0.9072], ["O", 0.4218, 0.9066, 0.4998]]}, "run_times": ["r²SCAN and HSE06 on the channel's crystal in our DFT code (8 atoms): 44 s on 16 vCPUs (Intel Xeon).", "melt, quench and vibrations of the glass with PET-MAD, 6 runs (87 atoms): 726 to 2,023 s each on 4 vCPUs (AMD EPYC, Intel Xeon).", "r²SCAN relaxation of the glass in our DFT code, 6 runs (87 atoms): 100 to 357 s each on 16 vCPUs (AMD EPYC, Intel Xeon).", "levels of the glass in our DFT code, once with HSE06 and twice with dielectric-dependent PBE0, 6 runs (87 atoms): 132 to 382 s each on 16 vCPUs (AMD EPYC).", "melt and quench of the insulator on the channel with PET-MAD, 10 runs (220 atoms): 505 to 1,311 s each on 16 vCPUs (AMD EPYC, Intel Xeon).", "r²SCAN relaxation of the stack in our DFT code, 10 runs (220 atoms): 168 to 825 s each on 16 vCPUs (AMD EPYC, Intel Xeon)."]}